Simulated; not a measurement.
{"what": "The passage of one Cu atom through graphene with a divacancy rebuilt as three pentagons and three heptagons.", "series": ["Metals through graphene with a divacancy rebuilt as three pentagons and three heptagons (the metal changes)", "Cu through openings in graphene (the opening changes)"], "method": "Plane-wave PAW DFT in our DFT code, with a smooth cutoff about 450 eV, Gaussian smearing of 0.05 eV, a dipole correction and a search for lower electronic states at each minimum and top. Structures, and every value that names no other method, are from r²SCAN+rVV10 on a shifted 2×2 k-mesh, at its own lattice constant. The values of HSE06+rVV10, rev-vdW-DF2, RPBE are single points at those structures, and not their own minima or saddles. HSE06's rVV10 has our DFT code's own fitted damping. RPBE has no dispersion. Each value under energies includes the change that r²SCAN+rVV10 gave on a shifted 4×4 k-mesh. The periodic cell is neutral, with one guest, and the sheet free-standing, with no substrate, metal film or field. Energies are static, with no zero-point or thermal terms, and with collinear spin and no spin–orbit coupling.", "search": "The learned potential PET-MAD-S 1.6 proposed the structures: it dropped the atom on up to ten spots of each face (or of one, where they're alike) and put it at 16 random places in the sheet, all within 2.3 Å of the defect's middle, and relaxed 4 ways through, of which 1 had its minima relaxed in DFT. The minima and tops given here were then relaxed in r²SCAN+rVV10, with every atom free and the cell fixed, the tops by a climbing elastic band. The atom was also dropped into the widest channel in r²SCAN+rVV10 itself. The path is the lowest over all those hops, which may be joined through copies by symmetry. Hops that looked far lower than the highest weren't climbed. No path was tried on which the atom stays behind in place of one of the sheet's, so a lower route may exist.", "lab_check": "The barriers are unchecked, as we found no measured one for a metal's passage through a known opening. Against related measurements, mostly on supported sheets or bulk crystals, r²SCAN+rVV10 missed two of our marks. Taking a top under the free atom's energy plus 0.3 eV as passable, it gave 4 of 5 reported outcomes (3 of them inferred with DFT's help), but not the only one that was blocked, Au at bilayer silica. For K on graphene it gave a binding 46% (0.46 eV) stronger, and a height just over 7% lower, than those on graphite, against marks of 25% and 7%. It met our marks on 6 bond lengths in graphene's holes (1.2% off on average; 4 are EXAFS fits of N-doped carbon powders) and on adatoms' sites and magnetism (5 of 6 right, but not Co's site).", "known_errors": "The search can miss a lower path or minimum. A second one, with other random starts and twice the effort, moved 5 of 58 random cases' barriers by over 0.1 eV: one down by 0.4 eV (53%), and four up by 8 to 14%. Another learned potential led DFT to a barrier over 0.1 eV lower in 2 of 27 (by 4 to 5%), and to such a deeper minimum in 1 of 28 (by 7% of its binding). Cells about twice as large moved 10 barriers by 0.05 eV on average (1.5% of their mean, but 45% of the smallest), and their binding energies by up to 7%, though the cases that depend most on the k-mesh weren't among them. In 4 cases VASP, on the same structures, differed by up to 0.02 eV in the barrier (at most 8%) and up to 0.13 eV in the binding energy (29% of that one).", "definitions": "A minimum counts if the guest has pulled none of the sheet's atoms from its place and lies within 3.1 Å of the defect's axis, or else only where no other was found. A landing is the lowest such one that an atom dropped from that side relaxed into, which can lie within the sheet, or at which the proposed paths stopped at over 0.5 Å from the middle on that side, if the way from there has the same top. A barrier is the path's top over that landing, so it leaves out the energy to get away again afterwards. The binding energy is the free atom's and the empty sheet's, less that of the deepest minimum that counts, which needn't lie on the path. A height is over the sheet's middle plane, as that lies about the atom. The solid metal is fcc Cu.", "empty_sheet": {"cell": "C70", "unstrained_lattice_constant_A": 2.455, "faces_are_alike": true, "widest_straight_channel_radius_to_the_nuclei_A": 1.59, "buckling_A": 0.01, "cell_moment_muB": {"r²SCAN+rVV10": 0.0, "HSE06+rVV10": 0.0, "rev-vdW-DF2": 0.0, "RPBE": 0.0}, "about_the_moments": "On the finer k-mesh r²SCAN+rVV10 gives the cell 0.71 μB, so these moments, and the splitting of any levels, come partly from the coarser one.", "work_function_of_the_upper_face_eV": 4.74, "about": "This is the lowest form that was found from starts near the plain cut. One whose atoms have hopped to other sites could be lower."}, "free_atom_moment_muB": {"r²SCAN+rVV10": 1.0, "HSE06+rVV10": 1.0, "rev-vdW-DF2": 1.0, "RPBE": 1.0}, "energies": {"barrier_from_above_eV": {"r²SCAN+rVV10": 3.36, "HSE06+rVV10": 4.15, "rev-vdW-DF2": 3.58, "RPBE": 3.88}, "binding_energy_eV": {"r²SCAN+rVV10": 1.73, "HSE06+rVV10": 1.6, "rev-vdW-DF2": 1.32, "RPBE": 0.8}, "top_over_the_free_atom_eV": {"r²SCAN+rVV10": 1.63, "HSE06+rVV10": 2.54, "rev-vdW-DF2": 2.25, "RPBE": 3.08}, "deepest_minimum_over_the_solid_metal_eV": {"r²SCAN+rVV10": 2.41}, "top_over_the_solid_metal_eV": {"r²SCAN+rVV10": 5.77}, "deepest_minimum_over_an_adatom_on_the_perfect_sheet_eV": {"r²SCAN+rVV10": -1.1, "HSE06+rVV10": -1.35, "rev-vdW-DF2": -0.94, "RPBE": -0.9}, "top_over_an_adatom_on_the_perfect_sheet_eV": {"r²SCAN+rVV10": 2.26, "HSE06+rVV10": 2.8, "rev-vdW-DF2": 2.64, "RPBE": 2.98}}, "agreement": {"barrier_from_above": "The 4 functionals span 0.79 eV (24% of r²SCAN+rVV10's value), and agree on the sign.", "binding_energy": "The 4 functionals span 0.93 eV (54% of r²SCAN+rVV10's value), and agree on the sign.", "top_over_the_free_atom": "The 4 functionals span 1.45 eV (89% of r²SCAN+rVV10's value), and agree on the sign."}, "rates": {"about": "log₁₀ of the passages a second of an atom at the upper landing, by Arrhenius's law with an assumed, and not calculated, attempt frequency of 10¹³ per second. It leaves out getting away on the far side, and the atom's leaving by easier ways.", "at_100_C": {"r²SCAN+rVV10": -32.4, "HSE06+rVV10": -43.1, "rev-vdW-DF2": -35.4, "RPBE": -39.4, "spread_in_decades": 10.7}, "at_400_C": {"r²SCAN+rVV10": -12.2, "HSE06+rVV10": -18.1, "rev-vdW-DF2": -13.8, "RPBE": -16.0, "spread_in_decades": 5.9}}, "landing_from_above": {"height_A": 1.58, "nearest_neighbours_A": {"C": [2.12, 2.15, 2.16, 2.32, 2.35]}, "guest_hirshfeld_moment_muB": 0.0, "guest_bader_charge_e": 0.62, "largest_move_of_a_sheet_atom_A": 0.08, "cell_moment_muB": {"r²SCAN+rVV10": 0.0, "HSE06+rVV10": 0.0, "rev-vdW-DF2": 0.0, "RPBE": 0.0}, "work_function_of_the_upper_face_eV": 4.32}, "top_of_the_path": {"height_A": 0.04, "nearest_neighbours_A": {"C": [1.84, 1.85, 1.85, 1.85, 2.05]}, "guest_hirshfeld_moment_muB": 0.0, "guest_bader_charge_e": 0.7, "sheet_bonds_opened": ["C–C from 1.52 to 2.46 Å", "C–C from 1.52 to 2.45 Å"], "largest_move_of_a_sheet_atom_A": 0.72, "cell_moment_muB": {"r²SCAN+rVV10": 0.0, "HSE06+rVV10": 0.0, "rev-vdW-DF2": 0.0, "RPBE": 0.0}, "work_function_of_the_upper_face_eV": 4.63, "energy_of_bending_the_sheet_alone_eV": 6.48}, "path": {"about": "From above to below, in r²SCAN+rVV10, without the finer mesh. Energies count from the landing from above, and the images' include the smearing's entropy.", "steps": [{"minimum_eV": 0.0, "height_A": 1.58, "nearest_neighbours_A": {"C": [2.12, 2.15, 2.16, 2.32, 2.35]}}, {"hop": "climbed", "top_eV": 3.27, "images_height_A": [1.58, 1.5, 1.38, 0.84, 0.04, -0.95, -1.54, -1.58], "images_eV": [0.02, 0.09, 0.53, 2.37, 3.28, 2.37, 0.25, 0.02], "images_cell_moment_muB": [0, 0, 0, 0, 0, 0, 0, 0]}, {"minimum_eV": 0.0, "height_A": -1.58, "nearest_neighbours_A": {"C": [2.12, 2.15, 2.16, 2.32, 2.35]}}], "crosses_this_far_from_the_axis_A": 1.6}, "structures": {"about": "Cartesian positions in Å, from r²SCAN+rVV10, of the guest and of 24 of the sheet's atoms about its way.", "cell": [[14.728, 0.0, 0.0], [-7.364, 12.755, 0.0], [0.0, 0.0, 14.0]], "empty": ["C -1.27 3.60 0.00", "C -0.17 2.70 0.00", "C 2.36 -2.65 0.00", "C 3.62 -3.43 0.00", "C 2.42 -1.20 0.00", "C 2.42 1.20 0.00", "C 3.75 0.69 0.00", "C 1.12 3.37 0.00", "C 2.36 2.65 0.00", "C 3.75 -0.70 0.00", "C -3.47 0.72 0.00", "C -2.48 -2.90 0.00", "C -1.27 -3.59 0.00", "C -3.48 -0.72 0.00", "C -2.25 -1.50 0.00", "C -2.25 1.50 0.00", "C -2.48 2.90 0.00", "C 1.16 -4.84 0.00", "C -0.17 -2.70 0.00", "C 1.12 -3.37 0.00", "C 0.00 0.00 0.00", "C 1.49 0.00 0.00", "C -0.74 1.29 0.00", "C -0.74 -1.29 0.00"], "landing_from_above": ["Cu 0.68 -1.18 1.58", "C -1.28 3.60 -0.04", "C -0.17 2.71 -0.04", "C 2.37 -2.68 -0.02", "C 3.62 -3.44 -0.01", "C 2.43 -1.21 0.06", "C 2.43 1.21 0.02", "C 3.75 0.69 0.05", "C 1.12 3.38 -0.02", "C 2.36 2.66 0.00", "C 3.75 -0.70 0.08", "C -3.48 0.72 0.00", "C -2.48 -2.90 0.03", "C -1.27 -3.60 0.03", "C -3.49 -0.72 0.02", "C -2.27 -1.50 0.04", "C -2.27 1.50 -0.03", "C -2.48 2.90 -0.03", "C 1.16 -4.86 -0.04", "C -0.16 -2.71 0.02", "C 1.13 -3.39 -0.04", "C -0.02 0.05 -0.04", "C 1.49 0.04 0.01", "C -0.75 1.31 -0.04", "C -0.76 -1.28 0.03"], "top_of_the_path": ["Cu 0.79 -1.36 -0.25", "C -1.32 3.69 0.52", "C -0.23 2.84 0.32", "C 2.54 -2.94 -0.50", "C 3.75 -3.60 -0.23", "C 2.59 -1.55 -0.60", "C 2.35 1.26 -0.11", "C 3.66 0.63 -0.18", "C 1.10 3.44 0.17", "C 2.33 2.72 0.00", "C 3.73 -0.78 -0.38", "C -3.52 0.77 0.17", "C -2.38 -2.85 -0.20", "C -1.18 -3.61 -0.39", "C -3.52 -0.66 -0.01", "C -2.27 -1.41 -0.12", "C -2.35 1.62 0.32", "C -2.54 2.98 0.53", "C 1.24 -5.04 -0.23", "C 0.04 -3.01 -0.61", "C 1.27 -3.67 -0.50", "C -0.24 0.40 -0.15", "C 1.22 0.44 -0.14", "C -0.90 1.56 0.17", "C -0.98 -0.84 -0.14"]}, "run_times": ["relaxation with r²SCAN+rVV10 in our DFT code (2 atoms): 4 s on 8 vCPUs (AMD EPYC).", "starting structures, relaxed by the learned potential PET-MAD-S 1.6 (70 atoms): 69 s on 4 vCPUs (AMD EPYC).", "r²SCAN+rVV10 relaxations in our DFT code, with searches for lower electronic states, 7 runs (70 to 71 atoms): 52 to 243 s each on 16 vCPUs (AMD EPYC).", "a search for resting places and paths, by the learned potential PET-MAD-S 1.6 (71 atoms): 299 s on 8 vCPUs (Intel Xeon).", "r²SCAN+rVV10 climbing elastic band in our DFT code, with a search for lower electronic states at its top (71 atoms): 303 s on 16 vCPUs (AMD EPYC).", "single points in our DFT code, with searches for lower electronic states, by r²SCAN+rVV10, rev-vdW-DF2, RPBE, 4 runs (1 to 71 atoms): 31 to 533 s each on 16 vCPUs (AMD EPYC).", "HSE06+rVV10 single point in our DFT code, started from r²SCAN+rVV10's, with searches for lower electronic states, 4 runs (1 to 71 atoms): 22 to 52 s each on one H200.", "single points in our DFT code, with searches for lower electronic states, by r²SCAN+rVV10 (70 atoms): 191 s on 16 vCPUs (AMD EPYC).", "r²SCAN+rVV10 relaxation of the solid metal in our DFT code (1 atoms): 8 s on 8 vCPUs (AMD EPYC)."]}